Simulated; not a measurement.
{"formula": "InRhF6", "space_group": "R-3", "property": "lattice thermal conductivity", "of": {"temperature_K": 600}, "method": {"name": "the phonons' Boltzmann equation with three-phonon, four-phonon and isotope scattering, and wave-like tunnelling between branches, on forces from r²SCAN", "program": "The DFT code, phono3py 4.13 and FourPhonon 1.3, with our own scripts for the force constants", "known_error": "In our test of r²SCAN near 300 K on 7 crystals with such strongly damped phonons, it was typically a factor of 1.4 from the measured value, and mostly too low."}, "notes": ["The crystal is taken as perfectly ordered, and any mixing of its elements on one kind of site, as in a solid solution, would usually lower the conductivity, and greatly if their masses differ widely.", "The conductivity is a mean over directions, for the perfect lattice as it is at 0 K, whether or not that survives to this temperature.", "The force constants were fitted to the forces in 170 randomly displaced supercells, with Born charges found by perturbation theory with r²SCAN.", "The strongest bonds set the cubic forces' share, which says little of a loosely held atom.", "The carriers' medians are weighted by the heat that each mode carries, and that of the free path needn't be the product of the other two. These medians follow whichever modes still carry the heat, so more scattering can raise them.", "Branches are counted from the lowest at each wavevector.", "The phonons' mesh has 1,089 wavevectors, and a listed mode's share of the heat is that of all its equivalent wavevectors together. The modes nearest Γ also stand for the longer waves that the mesh misses, so their shares, and those of the lowest frequencies, depend on the mesh. The four-phonon rates are sampled at random, so the lifetime and share of a mode that is scattered mostly that way can be far off.", "Tunnelling between branches is in the conductivity, and is left out of the shares of the heat and of the medians.", "Wavevectors q are in the reciprocal axes of the conventional cell.", "The remaining notes are on the crystal's structure and ground state.", "In our tests on compounds of Rh, Ir, Pd, Pt or Au with oxygen or a halogen, the gap in r²SCAN was typically 30 to 50% narrower than HSE06's, which may itself be too wide."], "caution": "Some of these results are doubtful; see the notes after them.", "structure": {"cell": {"a": 5.056, "c": 14.168}, "sites": [["In", "3a", 0, 0, 0], ["Rh", "3b", 0, 0, 0.5], ["F", "18f", 0.0122, 0.3526, 0.2483]], "relaxed_in": "r²SCAN", "starting_structure": "a calculated one, made by putting other elements into a structure from the Materials Project or the Crystallography Open Database and relaxing it with the learned potential PET-OMat"}, "values": {"conductivity_W_per_m_K": 3.9, "conductivity_by_axis_W_per_m_K": {"a": 3.4, "b": 3.4, "c": 5.0}, "isotopically_pure_conductivity_W_per_m_K": 3.9, "conductivity_in_100_nm_grains_W_per_m_K": 3.3, "conductivity_by_axis_within_one_100_nm_grain_W_per_m_K": {"a": 2.8, "b": 2.8, "c": 4.1}, "frequency_below_which_heat_is_carried_in_100_nm_grains_cm-1": {"50%": 63, "90%": 150}, "percent_of_heat_by_the_lowest_three_branches_in_100_nm_grains": 85, "lattice_thermal_diffusivity_mm2_per_s": 1.3, "isochoric_heat_capacity_MJ_per_m3_K": 3.0, "heat_carriers": {"median_free_path_nm": 14, "median_speed_km_per_s": 3.0, "median_lifetime_ps": 4.5, "percent_of_heat_capacity_that_carries_half_the_heat": 1.6}, "frequency_below_which_heat_is_carried_cm-1": {"50%": 57, "90%": 137}, "percent_of_heat_by_frequency_cm-1": {"0 to 25": 15, "25 to 50": 27, "50 to 75": 30, "75 to 100": 15, "100 to 125": 2, "125 to 150": 3, "150 to 175": 3, "175 to 200": 1, "200 to 225": 0, "over 225": 5}, "percent_of_heat_by_branch": {"1": 34, "2": 34, "3": 20, "4": 1, "5": 1, "6": 3, "7 to 24": 8}, "modes_that_carry_the_most_heat": [{"branch": 2, "at": "q = (1/11, 0, 0)", "equivalent_wavevectors": 6, "frequency_cm-1": 18, "speed_km_per_s": 3.9, "lifetime_ps": 32, "percent_of_heat": 5.0}, {"branch": 1, "at": "q = (1/11, 0, 0)", "equivalent_wavevectors": 6, "frequency_cm-1": 16, "speed_km_per_s": 3.4, "lifetime_ps": 30, "percent_of_heat": 3.6}, {"branch": 3, "at": "q = (1/11, 0, 0)", "equivalent_wavevectors": 6, "frequency_cm-1": 27, "speed_km_per_s": 4.7, "lifetime_ps": 14, "percent_of_heat": 3.1}, {"branch": 2, "at": "q = (0, 1/11, 1/3)", "equivalent_wavevectors": 6, "frequency_cm-1": 22, "speed_km_per_s": 3.0, "lifetime_ps": 23, "percent_of_heat": 2.1}, {"branch": 1, "at": "q = (0, 1/11, 1/3)", "equivalent_wavevectors": 6, "frequency_cm-1": 20, "speed_km_per_s": 2.4, "lifetime_ps": 22, "percent_of_heat": 1.2}, {"branch": 2, "at": "q = (2/11, 0, 0)", "equivalent_wavevectors": 6, "frequency_cm-1": 35, "speed_km_per_s": 4.0, "lifetime_ps": 9.8, "percent_of_heat": 1.2}, {"branch": 3, "at": "q = (0, 0, 1/3)", "equivalent_wavevectors": 2, "frequency_cm-1": 33, "speed_km_per_s": 4.1, "lifetime_ps": 16, "percent_of_heat": 1.2}, {"branch": 3, "at": "q = (1/11, 0, 1/3)", "equivalent_wavevectors": 6, "frequency_cm-1": 44, "speed_km_per_s": 4.2, "lifetime_ps": 6.8, "percent_of_heat": 1.2}], "heat_capacity_weighted_anharmonic_linewidth_percent_of_frequency": 6.2, "cubic_forces_at_classical_thermal_displacements_percent_of_harmonic": 25, "four_phonon_percent_of_heat_carrying_phonons_scattering": 19, "tunnelling_percent_of_conductivity": 11}, "ground_state": {"method": "r²SCAN", "program": "dft", "energy_above_hull_meV_per_atom": 19, "magnetic_order": "none"}, "notes_on_the_results": {"notes": ["The conductivity would be 22% higher without four-phonon scattering, and unchanged in the relaxation-time approximation.", "Our own correction for the longest sound waves, which phono3py's mesh samples poorly, gives 8% of the conductivity.", "The grains' walls are taken to scatter every phonon. The conductivity in grains includes 0.45 W/(m K) of tunnelling, which was calculated again with the walls' scattering added to the modes' widths. The values by axis within one grain include tunnelling.", "Tunnelling isn't calculated again for the mean values without four-phonon scattering and with one isotope of each element, but is held at 0.44 W/(m K).", "By the fitted force constants, the lowest optical mode at Γ is 143 cm⁻¹, with 100% of its kinetic energy on F; and the lowest mode of the waves that double the cell, at q = (0, 1/2, 1), is 64 cm⁻¹, moving the atoms mostly perpendicular to c, with 38% of its kinetic energy on In, 33% on Rh and 28% on F. A mode can be low because its atoms are heavy, so these shares needn't show which atom is held most loosely.", "At 600 K its phonons are strongly damped. Heat then also shifts their frequencies, which is left out, and can change the value by a third or more.", "A separate calculation of its harmonic spectrum, by frozen waves, found no imaginary mode at its own wavevectors."]}, "run_times": {"this_property": ["Drawing of randomly displaced supercells: 2 s on 4 vCPUs (AMD EPYC).", "r²SCAN single point, 174 runs: from 6 s (24 atoms, 9 k-points) to 27 s (40 atoms, 12 k-points) on 4 vCPUs (AMD EPYC), summing to 41 min.", "r²SCAN DFPT permittivity and Born charges with their ground state (8 atoms, 162 k-points, further k-points of its own for the field's response): 10 s on 16 vCPUs (AMD EPYC).", "phono3py and FourPhonon, phonon Boltzmann transport with three-phonon scattering and randomly sampled four-phonon processes, after a fit of force constants to given forces (8 atoms, 1,089 three-phonon q-points): 3.3 min on 16 vCPUs (AMD EPYC).", "Together these used 3.7 vCPU-hours."]}}